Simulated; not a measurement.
{"material": "amorphous Be₀.₇Ta₀.₃O₀.₈₈N₀.₃₈ on 4H-SiC", "family": "amorphous insulators on GaN and silicon carbide", "design": {"channel": "4H-SiC", "host": "Be", "guest": "Ta", "share": 0.3, "nitrogen": 0.3}, "what": "one periodic stack of amorphous Be₀.₇Ta₀.₃O₀.₈₈N₀.₃₈ and 4H-SiC(0001), with two interfaces", "formula": "Be38Ta16C120H24N24O54Si120", "method": "Quenched from the melt with the learned potential PET-MAD, and partly relaxed in r²SCAN with the channel's inner planes held. The barriers use this stack's line-up, HSE06 edges for the channel, and dielectric-dependent PBE0 edges for the vibrating glass. The channel is two mirrored halves, whose backs are capped with hydrogen and face each other across a gap.", "check_against_measurements": {"summary": "Barriers for holes were compared with 18 photoemission values from three groups, mostly of simple oxides on GaN. A change of insulator within one group's values was 0.63 eV off, against 1.03 eV for predicting no change, but among the metal oxides alone it was hardly better than predicting no change. Barriers for electrons failed the same check (1.6 eV off, no better than no change), and oxynitrides, the interface's own dipole and the other properties are unchecked.", "properties": {"barrier for holes": {"bar": "missed, with an error in a change of 0.63 eV, where 0.5 was allowed and predicting no change gives 1.03", "least_change_taken_as_resolved": "0.65 eV"}}, "failed": {"barrier for electrons": "an error in a change of 1.63 eV, against a bar of 0.50 and 1.60 for predicting no change"}}, "known_limit": "Against 12 measured cases on GaN and SiC, ten of this method's conduction edges were within about 0.8 eV, as often high as low. MgO's was about 3 eV too low, and that of an oxide of Al and Ti 1.5 eV too high. So a change in the barrier for electrons between insulators was no better than predicting none.", "caveats": ["By our own rule, a cell is partly crystallised if its cations' strongest Bragg peak is over half a perfect crystal's. Glassy ones have 0.15 to 0.4 of it, and some lie between.", "The hybrid's gaps of these glasses can miss those of real films by about 2 eV either way. Silica's is 9.9 eV against a measured 8.9 (Afanas'ev and Stesmans, 2000), and MgO's barriers on GaN are 2.3 eV for holes and 0.1 for electrons, against a measured 1.2 and 2.8 (Supardan and colleagues, 2019)."], "quench_ps": 13.8, "partly_crystallised": false, "strongest_bragg_peak_of_the_cations": 0.19, "barriers_ev": {"electrons": 0.022, "holes": 1.545}, "r2scan_gap_at_one_k_point_ev": 2.276, "largest_force_left_ev_angstrom": 0.089, "structure_from_learned_potential": {"lattice_angstrom": [[9.228, 5.328, 0.0], [-9.228, 5.328, 0.0], [0.0, 0.0, 44.227]], "sites_fractional": [["Si", 0.9997, 0.4997, 0.6182], ["Si", 0.1654, 0.8287, 0.62], ["Si", 0.9944, 0.9896, 0.6209], ["Si", 0.1538, 0.3248, 0.6202], ["Si", 0.3322, 0.6655, 0.6191], ["Si", 0.3289, 0.1661, 0.6221], ["Si", 0.4959, 0.4977, 0.6179], ["Si", 0.6615, 0.8328, 0.6187], ["Si", 0.5007, 0.0018, 0.62], ["Si", 0.6625, 0.3344, 0.6212], ["Si", 0.831, 0.6622, 0.6188], ["Si", 0.8279, 0.1718, 0.6198], ["C", 0.1661, 0.6655, 0.6046], ["C", 0.331, 0.0004, 0.6071], ["C", 0.1609, 0.1608, 0.6071], ["C", 0.326, 0.4945, 0.6061], ["C", 0.497, 0.833, 0.6045], ["C", 0.4946, 0.3299, 0.6058], ["C", 0.665, 0.6663, 0.6054], ["C", 0.8321, 0.0012, 0.6074], ["C", 0.6625, 0.168, 0.6051], ["C", 0.8311, 0.498, 0.6052], ["C", 0.9979, 0.8286, 0.6052], ["C", 0.9956, 0.3321, 0.6042], ["Si", 0.1668, 0.6668, 0.5624], ["Si", 0.3331, 0.0006, 0.5635], ["Si", 0.1657, 0.1654, 0.5634], ["Si", 0.3314, 0.4987, 0.5629], ["Si", 0.4993, 0.8334, 0.5624], ["Si", 0.4987, 0.3318, 0.563], ["Si", 0.6665, 0.6667, 0.5625], ["Si", 0.8335, 0.0007, 0.5634], ["Si", 0.6659, 0.1671, 0.5628], ["Si", 0.8329, 0.4994, 0.5627], ["Si", 0.9999, 0.8326, 0.5626], ["Si", 0.9992, 0.3331, 0.5623], ["C", 0.1667, 0.5, 0.5486], ["C", 0.3333, 0.8333, 0.5486], ["C", 0.1667, 1.0, 0.5486], ["C", 0.3333, 0.3333, 0.5486], ["C", 0.5, 0.6667, 0.5486], ["C", 0.5, 0.1667, 0.5486], ["C", 0.6667, 0.5, 0.5486], ["C", 0.8333, 0.8333, 0.5486], ["C", 0.6667, 1.0, 0.5486], ["C", 0.8333, 0.3333, 0.5486], ["C", 0.0, 0.6667, 0.5486], ["C", 0.0, 0.1667, 0.5486], ["Si", 0.1667, 0.5, 0.5058], ["Si", 0.3333, 0.8333, 0.5058], ["Si", 0.1667, 1.0, 0.5058], ["Si", 0.3333, 0.3333, 0.5058], ["Si", 0.5, 0.6667, 0.5058], ["Si", 0.5, 0.1667, 0.5058], ["Si", 0.6667, 0.5, 0.5058], ["Si", 0.8333, 0.8333, 0.5058], ["Si", 0.6667, 1.0, 0.5058], ["Si", 0.8333, 0.3333, 0.5058], ["Si", 0.0, 0.6667, 0.5058], ["Si", 0.0, 0.1667, 0.5058], ["C", 0.1667, 0.6667, 0.4915], ["C", 0.3333, 0.0, 0.4915], ["C", 0.1667, 0.1667, 0.4915], ["C", 0.3333, 0.5, 0.4915], ["C", 0.5, 0.8333, 0.4915], ["C", 0.5, 0.3333, 0.4915], ["C", 0.6667, 0.6667, 0.4915], ["C", 0.8333, 0.0, 0.4915], ["C", 0.6667, 0.1667, 0.4915], ["C", 0.8333, 0.5, 0.4915], ["C", 0.0, 0.8333, 0.4915], ["C", 0.0, 0.3333, 0.4915], ["Si", 0.1667, 0.6667, 0.4488], ["Si", 0.3333, 0.0, 0.4488], ["Si", 0.1667, 0.1667, 0.4488], ["Si", 0.3333, 0.5, 0.4488], ["Si", 0.5, 0.8333, 0.4488], ["Si", 0.5, 0.3333, 0.4488], ["Si", 0.6667, 0.6667, 0.4488], ["Si", 0.8333, 0.0, 0.4488], ["Si", 0.6667, 0.1667, 0.4488], ["Si", 0.8333, 0.5, 0.4488], ["Si", 0.0, 0.8333, 0.4488], ["Si", 0.0, 0.3333, 0.4488], ["C", 1.0, 0.5, 0.4347], ["C", 0.1667, 0.8333, 0.4347], ["C", 0.0, 0.0, 0.4347], ["C", 0.1667, 0.3333, 0.4347], ["C", 0.3333, 0.6667, 0.4347], ["C", 0.3333, 0.1667, 0.4347], ["C", 0.5, 0.5, 0.4347], ["C", 0.6667, 0.8333, 0.4347], ["C", 0.5, 1.0, 0.4347], ["C", 0.6667, 0.3333, 0.4347], ["C", 0.8333, 0.6667, 0.4347], ["C", 0.8333, 0.1667, 0.4347], ["Si", 1.0, 0.5, 0.3919], ["Si", 0.1667, 0.8333, 0.3919], ["Si", 0.0, 0.0, 0.3919], ["Si", 0.1667, 0.3333, 0.3919], ["Si", 0.3333, 0.6667, 0.3919], ["Si", 0.3333, 0.1667, 0.3919], ["Si", 0.5, 0.5, 0.3919], ["Si", 0.6667, 0.8333, 0.3919], ["Si", 0.5, 1.0, 0.3919], ["Si", 0.6667, 0.3333, 0.3919], ["Si", 0.8333, 0.6667, 0.3919], ["Si", 0.8333, 0.1667, 0.3919], ["C", 0.1667, 0.6667, 0.3776], ["C", 0.3333, 0.0, 0.3776], ["C", 0.1667, 0.1667, 0.3776], ["C", 0.3333, 0.5, 0.3776], ["C", 0.5, 0.8333, 0.3776], ["C", 0.5, 0.3333, 0.3776], ["C", 0.6667, 0.6667, 0.3776], ["C", 0.8333, 0.0, 0.3776], ["C", 0.6667, 0.1667, 0.3776], ["C", 0.8333, 0.5, 0.3776], ["C", 0.0, 0.8333, 0.3776], ["C", 0.0, 0.3333, 0.3776], ["H", 0.1667, 0.6667, 0.3535], ["H", 0.3333, 0.0, 0.3535], ["H", 0.1667, 0.1667, 0.3535], ["H", 0.3333, 0.5, 0.3535], ["H", 0.5, 0.8333, 0.3535], ["H", 0.5, 0.3333, 0.3535], ["H", 0.6667, 0.6667, 0.3535], ["H", 0.8333, 0.0, 0.3535], ["H", 0.6667, 0.1667, 0.3535], ["H", 0.8333, 0.5, 0.3535], ["H", 0.0, 0.8333, 0.3535], ["H", 0.0, 0.3333, 0.3535], ["Si", 0.9992, 0.508, 0.9995], ["Si", 0.1729, 0.8409, 0.0004], ["Si", 0.0041, 0.0047, 0.0015], ["Si", 0.1691, 0.3419, 0.999], ["Si", 0.3351, 0.671, 0.0001], ["Si", 0.3351, 0.1745, 0.9995], ["Si", 0.4991, 0.5028, 0.9995], ["Si", 0.6745, 0.8384, 0.9974], ["Si", 0.5041, 0.0049, 0.9996], ["Si", 0.6733, 0.3462, 0.9983], ["Si", 0.8363, 0.6713, 0.0013], ["Si", 0.8347, 0.1719, 0.9999], ["C", 0.1695, 0.6728, 0.0144], ["C", 0.3384, 0.0081, 0.0139], ["C", 0.1689, 0.1738, 0.0138], ["C", 0.3348, 0.5048, 0.0145], ["C", 0.5055, 0.8377, 0.0129], ["C", 0.5017, 0.3376, 0.0135], ["C", 0.6672, 0.6701, 0.0133], ["C", 0.8365, 0.0046, 0.0141], ["C", 0.6681, 0.1732, 0.0133], ["C", 0.836, 0.5066, 0.0155], ["C", 0.0045, 0.8381, 0.0149], ["C", 0.0015, 0.3392, 0.0133], ["Si", 0.1668, 0.6676, 0.0568], ["Si", 0.3346, 0.0017, 0.0568], ["Si", 0.1671, 0.1683, 0.0568], ["Si", 0.3335, 0.5007, 0.0569], ["Si", 0.5014, 0.8339, 0.0563], ["Si", 0.5004, 0.3339, 0.0565], ["Si", 0.6662, 0.6672, 0.0565], ["Si", 0.8334, 0.0004, 0.0568], ["Si", 0.6667, 0.1681, 0.0564], ["Si", 0.8337, 0.5008, 0.0572], ["Si", 0.0009, 0.8336, 0.0573], ["Si", 0.0003, 0.3344, 0.0564], ["C", 0.1667, 0.5, 0.071], ["C", 0.3333, 0.8333, 0.071], ["C", 0.1667, 1.0, 0.071], ["C", 0.3333, 0.3333, 0.071], ["C", 0.5, 0.6667, 0.071], ["C", 0.5, 0.1667, 0.071], ["C", 0.6667, 0.5, 0.071], ["C", 0.8333, 0.8333, 0.071], ["C", 0.6667, 1.0, 0.071], ["C", 0.8333, 0.3333, 0.071], ["C", 0.0, 0.6667, 0.071], ["C", 0.0, 0.1667, 0.071], ["Si", 0.1667, 0.5, 0.1139], ["Si", 0.3333, 0.8333, 0.1139], ["Si", 0.1667, 1.0, 0.1139], ["Si", 0.3333, 0.3333, 0.1139], ["Si", 0.5, 0.6667, 0.1139], ["Si", 0.5, 0.1667, 0.1139], ["Si", 0.6667, 0.5, 0.1139], ["Si", 0.8333, 0.8333, 0.1139], ["Si", 0.6667, 1.0, 0.1139], ["Si", 0.8333, 0.3333, 0.1139], ["Si", 0.0, 0.6667, 0.1139], ["Si", 0.0, 0.1667, 0.1139], ["C", 0.1667, 0.6667, 0.1281], ["C", 0.3333, 0.0, 0.1281], ["C", 0.1667, 0.1667, 0.1281], ["C", 0.3333, 0.5, 0.1281], ["C", 0.5, 0.8333, 0.1281], ["C", 0.5, 0.3333, 0.1281], ["C", 0.6667, 0.6667, 0.1281], ["C", 0.8333, 0.0, 0.1281], ["C", 0.6667, 0.1667, 0.1281], ["C", 0.8333, 0.5, 0.1281], ["C", 0.0, 0.8333, 0.1281], ["C", 0.0, 0.3333, 0.1281], ["Si", 0.1667, 0.6667, 0.1708], ["Si", 0.3333, 0.0, 0.1708], ["Si", 0.1667, 0.1667, 0.1708], ["Si", 0.3333, 0.5, 0.1708], ["Si", 0.5, 0.8333, 0.1708], ["Si", 0.5, 0.3333, 0.1708], ["Si", 0.6667, 0.6667, 0.1708], ["Si", 0.8333, 0.0, 0.1708], ["Si", 0.6667, 0.1667, 0.1708], ["Si", 0.8333, 0.5, 0.1708], ["Si", 0.0, 0.8333, 0.1708], ["Si", 0.0, 0.3333, 0.1708], ["C", 1.0, 0.5, 0.1849], ["C", 0.1667, 0.8333, 0.1849], ["C", 0.0, 0.0, 0.1849], ["C", 0.1667, 0.3333, 0.1849], ["C", 0.3333, 0.6667, 0.1849], ["C", 0.3333, 0.1667, 0.1849], ["C", 0.5, 0.5, 0.1849], ["C", 0.6667, 0.8333, 0.1849], ["C", 0.5, 1.0, 0.1849], ["C", 0.6667, 0.3333, 0.1849], ["C", 0.8333, 0.6667, 0.1849], ["C", 0.8333, 0.1667, 0.1849], ["Si", 1.0, 0.5, 0.2277], ["Si", 0.1667, 0.8333, 0.2277], ["Si", 0.0, 0.0, 0.2277], ["Si", 0.1667, 0.3333, 0.2277], ["Si", 0.3333, 0.6667, 0.2277], ["Si", 0.3333, 0.1667, 0.2277], ["Si", 0.5, 0.5, 0.2277], ["Si", 0.6667, 0.8333, 0.2277], ["Si", 0.5, 1.0, 0.2277], ["Si", 0.6667, 0.3333, 0.2277], ["Si", 0.8333, 0.6667, 0.2277], ["Si", 0.8333, 0.1667, 0.2277], ["C", 0.1667, 0.6667, 0.242], ["C", 0.3333, 0.0, 0.242], ["C", 0.1667, 0.1667, 0.242], ["C", 0.3333, 0.5, 0.242], ["C", 0.5, 0.8333, 0.242], ["C", 0.5, 0.3333, 0.242], ["C", 0.6667, 0.6667, 0.242], ["C", 0.8333, 0.0, 0.242], ["C", 0.6667, 0.1667, 0.242], ["C", 0.8333, 0.5, 0.242], ["C", 0.0, 0.8333, 0.242], ["C", 0.0, 0.3333, 0.242], ["H", 0.1667, 0.6667, 0.2662], ["H", 0.3333, 0.0, 0.2662], ["H", 0.1667, 0.1667, 0.2662], ["H", 0.3333, 0.5, 0.2662], ["H", 0.5, 0.8333, 0.2662], ["H", 0.5, 0.3333, 0.2662], ["H", 0.6667, 0.6667, 0.2662], ["H", 0.8333, 0.0, 0.2662], ["H", 0.6667, 0.1667, 0.2662], ["H", 0.8333, 0.5, 0.2662], ["H", 0.0, 0.8333, 0.2662], ["H", 0.0, 0.3333, 0.2662], ["N", 0.7088, 0.7793, 0.8052], ["O", 0.1083, 0.3018, 0.6563], ["Be", 0.7714, 0.5011, 0.6739], ["O", 0.0541, 0.7588, 0.8715], ["Be", 0.4106, 0.7933, 0.7678], ["Be", 0.3503, 0.9152, 0.9435], ["Ta", 0.1363, 0.4005, 0.8715], ["O", 0.8173, 0.1599, 0.9631], ["N", 0.7722, 0.0558, 0.8152], ["O", 0.7133, 0.2235, 0.7094], ["Be", 0.9826, 0.3396, 0.6689], ["Be", 0.82, 0.9527, 0.7964], ["N", 0.1711, 0.603, 0.7062], ["Be", 0.85, 0.3772, 0.7722], ["Be", 0.2942, 0.1381, 0.8322], ["O", 0.3256, 0.7836, 0.8561], ["Be", 0.7002, 0.4856, 0.7722], ["Ta", 0.8394, 0.3879, 0.8929], ["O", 0.9129, 0.2959, 0.7547], ["Be", 0.1635, 0.6879, 0.8758], ["N", 0.5208, 0.0627, 0.8606], ["Ta", 0.3529, 0.614, 0.6986], ["Be", 0.8435, 0.2097, 0.7235], ["N", 0.9799, 0.2332, 0.8508], ["Ta", 0.1507, 0.1534, 0.7793], ["Ta", 0.8336, 0.0349, 0.8603], ["N", 0.441, 0.2787, 0.8382], ["N", 0.8242, 0.5476, 0.9091], ["O", 0.8417, 0.6802, 0.9641], ["Be", 0.7069, 0.6237, 0.7217], ["Be", 0.6203, 0.8991, 0.8197], ["O", 0.1792, 0.3599, 0.9618], ["Ta", 0.0933, 0.4758, 0.7409], ["N", 0.1627, 0.8138, 0.6592], ["O", 0.457, 0.7772, 0.8023], ["Ta", 0.3607, 0.3631, 0.9304], ["O", 0.3184, 0.6182, 0.7547], ["Be", 0.663, 0.4932, 0.8869], ["Be", 0.8685, 0.8319, 0.9492], ["O", 0.3183, 0.6631, 0.9633], ["Ta", 0.925, 0.9638, 0.7268], ["O", 0.513, 0.2827, 0.7182], ["Be", 0.3649, 0.9478, 0.8514], ["N", 0.6652, 0.3444, 0.6596], ["Be", 0.1572, 0.6512, 0.6707], ["O", 0.2569, 0.9797, 0.8364], ["O", 0.3124, 0.9871, 0.9164], ["O", 0.1881, 0.3467, 0.7683], ["O", 0.0826, 0.1141, 0.7075], ["O", 0.8292, 0.6532, 0.6567], ["N", 0.3078, 0.4772, 0.8451], ["N", 0.7072, 0.8559, 0.9582], ["O", 0.3181, 0.1794, 0.9617], ["O", 0.6441, 0.8347, 0.6553], ["O", 0.2042, 0.1763, 0.9115], ["Be", 0.502, 0.8882, 0.8724], ["Be", 0.8884, 0.7898, 0.6782], ["Be", 0.871, 0.2279, 0.8214], ["O", 0.8808, 0.3839, 0.81], ["Ta", 0.4375, 0.1005, 0.7428], ["O", 0.3135, 0.167, 0.6606], ["Be", 0.6002, 0.9456, 0.7284], ["O", 0.5264, 0.9252, 0.9079], ["Be", 0.1212, 0.273, 0.6926], ["N", 0.2857, 0.3951, 0.7022], ["O", 0.1855, 0.6683, 0.9101], ["N", 0.717, 0.3714, 0.8592], ["O", 0.008, 0.368, 0.9097], ["N", 0.0076, 0.8291, 0.7121], ["O", 0.462, 0.5259, 0.7908], ["Be", 0.5555, 0.2252, 0.8525], ["O", 0.6939, 0.3843, 0.963], ["O", 0.8146, 0.0308, 0.9035], ["Be", 0.6941, 0.2163, 0.6739], ["O", 0.5466, 0.5507, 0.7127], ["O", 0.2011, 0.8695, 0.9633], ["N", 0.9557, 0.0037, 0.7693], ["O", 0.9997, 0.3162, 0.7047], ["O", 0.494, 0.4949, 0.6547], ["Be", 0.9138, 0.6416, 0.7339], ["Ta", 0.4451, 0.3769, 0.6899], ["Be", 0.7084, 0.7602, 0.8453], ["N", 0.8903, 0.8964, 0.8534], ["Be", 0.3282, 0.4939, 0.7721], ["O", 0.7747, 0.6404, 0.7554], ["N", 0.0511, 0.5151, 0.8611], ["O", 0.6954, 0.2092, 0.9103], ["Ta", 0.1615, 0.9561, 0.6847], ["N", 0.9949, 0.5226, 0.961], ["O", 0.6186, 0.8565, 0.8551], ["Be", 0.951, 0.7153, 0.9009], ["O", 0.0071, 0.9865, 0.9644], ["N", 0.997, 0.5738, 0.7562], ["Ta", 0.1649, 0.0097, 0.9331], ["Ta", 0.6917, 0.004, 0.9368], ["O", 0.1598, 0.6328, 0.807], ["N", 0.4898, 0.9572, 0.7535], ["Be", 0.309, 0.7008, 0.8249], ["N", 0.5189, 0.8112, 0.7049], ["Be", 0.4954, 0.8544, 0.669], ["Be", 0.7648, 0.4305, 0.8257], ["Ta", 0.0459, 0.8689, 0.8384], ["O", 0.5203, 0.0034, 0.6568], ["O", 0.5104, 0.4032, 0.9046], ["O", 0.1414, 0.1108, 0.8206], ["Ta", 0.1498, 0.5269, 0.9388], ["O", 0.323, 0.0019, 0.7099], ["O", 0.7867, 0.5245, 0.7092], ["O", 0.4776, 0.4866, 0.9626], ["O", 0.8279, 0.2066, 0.6565], ["Be", 0.6925, 0.3503, 0.7231], ["N", 0.3368, 0.6771, 0.6581], ["O", 0.7078, 0.5137, 0.8062], ["Ta", 0.4757, 0.4678, 0.8342], ["O", 0.9768, 0.8518, 0.9189], ["N", 0.2942, 0.1126, 0.7666], ["O", 0.6367, 0.5978, 0.8604], ["Be", 0.0342, 0.5087, 0.8254], ["O", 0.6956, 0.3494, 0.7599], ["O", 0.7697, 0.7853, 0.7024], ["N", 0.9783, 0.7512, 0.8045], ["O", 0.2796, 0.4602, 0.9087], ["O", 0.9881, 0.9488, 0.6581], ["O", 0.0178, 0.5011, 0.6557], ["Be", 0.5548, 0.0823, 0.8958], ["Be", 0.8247, 0.527, 0.9488], ["Be", 0.5461, 0.6925, 0.7956], ["O", 0.7794, 0.0254, 0.7242], ["Be", 0.7998, 0.6917, 0.7945], ["O", 0.5019, 0.9906, 0.9618], ["Be", 0.6507, 0.8071, 0.6886], ["Be", 0.0565, 0.6712, 0.7877]]}, "structure_after_r2scan": {"lattice_angstrom": [[9.228, 5.328, 0.0], [-9.228, 5.328, 0.0], [0.0, 0.0, 44.227]], "sites_fractional": [["Si", 0.001, 0.4985, 0.6183], ["Si", 0.1666, 0.8271, 0.62], ["Si", 0.9961, 0.9889, 0.621], ["Si", 0.1556, 0.3243, 0.62], ["Si", 0.3337, 0.6652, 0.6195], ["Si", 0.3304, 0.1661, 0.6218], ["Si", 0.4971, 0.4969, 0.6184], ["Si", 0.6639, 0.8321, 0.6191], ["Si", 0.5037, 0.0019, 0.6202], ["Si", 0.6638, 0.3327, 0.6213], ["Si", 0.8326, 0.6612, 0.6191], ["Si", 0.8295, 0.1696, 0.6195], ["C", 0.1673, 0.6643, 0.6047], ["C", 0.3331, 0.9999, 0.6074], ["C", 0.1622, 0.1602, 0.607], ["C", 0.3277, 0.4943, 0.6063], ["C", 0.499, 0.8327, 0.6049], ["C", 0.4962, 0.3299, 0.6059], ["C", 0.6663, 0.6654, 0.6058], ["C", 0.8336, 0.9999, 0.6073], ["C", 0.6642, 0.167, 0.605], ["C", 0.8324, 0.497, 0.6054], ["C", 0.999, 0.8278, 0.6054], ["C", 0.9969, 0.3312, 0.6042], ["Si", 0.1668, 0.6664, 0.5624], ["Si", 0.3336, 0.0005, 0.5636], ["Si", 0.1659, 0.1652, 0.5634], ["Si", 0.3316, 0.4987, 0.563], ["Si", 0.4996, 0.8334, 0.5626], ["Si", 0.4989, 0.3318, 0.5631], ["Si", 0.6668, 0.6665, 0.5628], ["Si", 0.8338, 0.0004, 0.5634], ["Si", 0.6661, 0.167, 0.5628], ["Si", 0.8331, 0.4992, 0.5628], ["Si", 0.9999, 0.8322, 0.5628], ["Si", 0.9993, 0.333, 0.5622], ["C", 0.1667, 0.5, 0.5486], ["C", 0.3333, 0.8333, 0.5486], ["C", 0.1667, 1.0, 0.5486], ["C", 0.3333, 0.3333, 0.5486], ["C", 0.5, 0.6667, 0.5486], ["C", 0.5, 0.1667, 0.5486], ["C", 0.6667, 0.5, 0.5486], ["C", 0.8333, 0.8333, 0.5486], ["C", 0.6667, 1.0, 0.5486], ["C", 0.8333, 0.3333, 0.5486], ["C", 0.0, 0.6667, 0.5486], ["C", 0.0, 0.1667, 0.5486], ["Si", 0.1667, 0.5, 0.5058], ["Si", 0.3333, 0.8333, 0.5058], ["Si", 0.1667, 1.0, 0.5058], ["Si", 0.3333, 0.3333, 0.5058], ["Si", 0.5, 0.6667, 0.5058], ["Si", 0.5, 0.1667, 0.5058], ["Si", 0.6667, 0.5, 0.5058], ["Si", 0.8333, 0.8333, 0.5058], ["Si", 0.6667, 1.0, 0.5058], ["Si", 0.8333, 0.3333, 0.5058], ["Si", 0.0, 0.6667, 0.5058], ["Si", 0.0, 0.1667, 0.5058], ["C", 0.1667, 0.6667, 0.4915], ["C", 0.3333, 0.0, 0.4915], ["C", 0.1667, 0.1667, 0.4915], ["C", 0.3333, 0.5, 0.4915], ["C", 0.5, 0.8333, 0.4915], ["C", 0.5, 0.3333, 0.4915], ["C", 0.6667, 0.6667, 0.4915], ["C", 0.8333, 0.0, 0.4915], ["C", 0.6667, 0.1667, 0.4915], ["C", 0.8333, 0.5, 0.4915], ["C", 0.0, 0.8333, 0.4915], ["C", 0.0, 0.3333, 0.4915], ["Si", 0.1667, 0.6667, 0.4488], ["Si", 0.3333, 0.0, 0.4488], ["Si", 0.1667, 0.1667, 0.4488], ["Si", 0.3333, 0.5, 0.4488], ["Si", 0.5, 0.8333, 0.4488], ["Si", 0.5, 0.3333, 0.4488], ["Si", 0.6667, 0.6667, 0.4488], ["Si", 0.8333, 0.0, 0.4488], ["Si", 0.6667, 0.1667, 0.4488], ["Si", 0.8333, 0.5, 0.4488], ["Si", 0.0, 0.8333, 0.4488], ["Si", 0.0, 0.3333, 0.4488], ["C", 1.0, 0.5, 0.4347], ["C", 0.1667, 0.8333, 0.4347], ["C", 0.0, 0.0, 0.4347], ["C", 0.1667, 0.3333, 0.4347], ["C", 0.3333, 0.6667, 0.4347], ["C", 0.3333, 0.1667, 0.4347], ["C", 0.5, 0.5, 0.4347], ["C", 0.6667, 0.8333, 0.4347], ["C", 0.5, 1.0, 0.4347], ["C", 0.6667, 0.3333, 0.4347], ["C", 0.8333, 0.6667, 0.4347], ["C", 0.8333, 0.1667, 0.4347], ["Si", 1.0, 0.5, 0.3919], ["Si", 0.1667, 0.8333, 0.3919], ["Si", 0.0, 0.0, 0.3919], ["Si", 0.1667, 0.3333, 0.3919], ["Si", 0.3333, 0.6667, 0.3919], ["Si", 0.3333, 0.1667, 0.3919], ["Si", 0.5, 0.5, 0.3919], ["Si", 0.6667, 0.8333, 0.3919], ["Si", 0.5, 1.0, 0.3919], ["Si", 0.6667, 0.3333, 0.3919], ["Si", 0.8333, 0.6667, 0.3919], ["Si", 0.8333, 0.1667, 0.3919], ["C", 0.1667, 0.6667, 0.3776], ["C", 0.3333, 0.0, 0.3776], ["C", 0.1667, 0.1667, 0.3776], ["C", 0.3333, 0.5, 0.3776], ["C", 0.5, 0.8333, 0.3776], ["C", 0.5, 0.3333, 0.3776], ["C", 0.6667, 0.6667, 0.3776], ["C", 0.8333, 0.0, 0.3776], ["C", 0.6667, 0.1667, 0.3776], ["C", 0.8333, 0.5, 0.3776], ["C", 0.0, 0.8333, 0.3776], ["C", 0.0, 0.3333, 0.3776], ["H", 0.1667, 0.6667, 0.3535], ["H", 0.3333, 0.0, 0.3535], ["H", 0.1667, 0.1667, 0.3535], ["H", 0.3333, 0.5, 0.3535], ["H", 0.5, 0.8333, 0.3535], ["H", 0.5, 0.3333, 0.3535], ["H", 0.6667, 0.6667, 0.3535], ["H", 0.8333, 0.0, 0.3535], ["H", 0.6667, 0.1667, 0.3535], ["H", 0.8333, 0.5, 0.3535], ["H", 0.0, 0.8333, 0.3535], ["H", 0.0, 0.3333, 0.3535], ["Si", 0.9974, 0.5037, 0.9996], ["Si", 0.1727, 0.8373, 0.0005], ["Si", 0.004, 0.0013, 0.001], ["Si", 0.167, 0.3381, 0.9992], ["Si", 0.3322, 0.6667, 0.9999], ["Si", 0.3345, 0.1712, 0.0], ["Si", 0.4974, 0.4993, 1.0], ["Si", 0.6743, 0.8347, 0.9976], ["Si", 0.5037, 0.0009, 0.0002], ["Si", 0.6717, 0.3425, 0.9987], ["Si", 0.8353, 0.6679, 0.0014], ["Si", 0.8326, 0.1674, 0.9996], ["C", 0.1679, 0.6694, 0.0143], ["C", 0.3377, 0.005, 0.0139], ["C", 0.1679, 0.1705, 0.0137], ["C", 0.3332, 0.5018, 0.0145], ["C", 0.5038, 0.8331, 0.0129], ["C", 0.5009, 0.3347, 0.0137], ["C", 0.6664, 0.6666, 0.0134], ["C", 0.8368, 0.0019, 0.0138], ["C", 0.6674, 0.1703, 0.0133], ["C", 0.835, 0.5035, 0.0155], ["C", 0.0041, 0.8351, 0.0146], ["C", 0.9995, 0.3353, 0.0132], ["Si", 0.1664, 0.667, 0.0568], ["Si", 0.3345, 0.0013, 0.0569], ["Si", 0.1666, 0.1676, 0.0568], ["Si", 0.3331, 0.5003, 0.0569], ["Si", 0.501, 0.8328, 0.0563], ["Si", 0.5002, 0.3333, 0.0566], ["Si", 0.6659, 0.6666, 0.0565], ["Si", 0.8337, 0.0001, 0.0566], ["Si", 0.6666, 0.1676, 0.0564], ["Si", 0.8337, 0.5004, 0.0573], ["Si", 0.0008, 0.8331, 0.0572], ["Si", 0.9997, 0.3335, 0.0564], ["C", 0.1667, 0.5, 0.071], ["C", 0.3333, 0.8333, 0.071], ["C", 0.1667, 1.0, 0.071], ["C", 0.3333, 0.3333, 0.071], ["C", 0.5, 0.6667, 0.071], ["C", 0.5, 0.1667, 0.071], ["C", 0.6667, 0.5, 0.071], ["C", 0.8333, 0.8333, 0.071], ["C", 0.6667, 1.0, 0.071], ["C", 0.8333, 0.3333, 0.071], ["C", 0.0, 0.6667, 0.071], ["C", 0.0, 0.1667, 0.071], ["Si", 0.1667, 0.5, 0.1139], ["Si", 0.3333, 0.8333, 0.1139], ["Si", 0.1667, 1.0, 0.1139], ["Si", 0.3333, 0.3333, 0.1139], ["Si", 0.5, 0.6667, 0.1139], ["Si", 0.5, 0.1667, 0.1139], ["Si", 0.6667, 0.5, 0.1139], ["Si", 0.8333, 0.8333, 0.1139], ["Si", 0.6667, 1.0, 0.1139], ["Si", 0.8333, 0.3333, 0.1139], ["Si", 0.0, 0.6667, 0.1139], ["Si", 0.0, 0.1667, 0.1139], ["C", 0.1667, 0.6667, 0.1281], ["C", 0.3333, 0.0, 0.1281], ["C", 0.1667, 0.1667, 0.1281], ["C", 0.3333, 0.5, 0.1281], ["C", 0.5, 0.8333, 0.1281], ["C", 0.5, 0.3333, 0.1281], ["C", 0.6667, 0.6667, 0.1281], ["C", 0.8333, 0.0, 0.1281], ["C", 0.6667, 0.1667, 0.1281], ["C", 0.8333, 0.5, 0.1281], ["C", 0.0, 0.8333, 0.1281], ["C", 0.0, 0.3333, 0.1281], ["Si", 0.1667, 0.6667, 0.1708], ["Si", 0.3333, 0.0, 0.1708], ["Si", 0.1667, 0.1667, 0.1708], ["Si", 0.3333, 0.5, 0.1708], ["Si", 0.5, 0.8333, 0.1708], ["Si", 0.5, 0.3333, 0.1708], ["Si", 0.6667, 0.6667, 0.1708], ["Si", 0.8333, 0.0, 0.1708], ["Si", 0.6667, 0.1667, 0.1708], ["Si", 0.8333, 0.5, 0.1708], ["Si", 0.0, 0.8333, 0.1708], ["Si", 0.0, 0.3333, 0.1708], ["C", 1.0, 0.5, 0.1849], ["C", 0.1667, 0.8333, 0.1849], ["C", 0.0, 0.0, 0.1849], ["C", 0.1667, 0.3333, 0.1849], ["C", 0.3333, 0.6667, 0.1849], ["C", 0.3333, 0.1667, 0.1849], ["C", 0.5, 0.5, 0.1849], ["C", 0.6667, 0.8333, 0.1849], ["C", 0.5, 1.0, 0.1849], ["C", 0.6667, 0.3333, 0.1849], ["C", 0.8333, 0.6667, 0.1849], ["C", 0.8333, 0.1667, 0.1849], ["Si", 1.0, 0.5, 0.2277], ["Si", 0.1667, 0.8333, 0.2277], ["Si", 0.0, 0.0, 0.2277], ["Si", 0.1667, 0.3333, 0.2277], ["Si", 0.3333, 0.6667, 0.2277], ["Si", 0.3333, 0.1667, 0.2277], ["Si", 0.5, 0.5, 0.2277], ["Si", 0.6667, 0.8333, 0.2277], ["Si", 0.5, 1.0, 0.2277], ["Si", 0.6667, 0.3333, 0.2277], ["Si", 0.8333, 0.6667, 0.2277], ["Si", 0.8333, 0.1667, 0.2277], ["C", 0.1667, 0.6667, 0.242], ["C", 0.3333, 0.0, 0.242], ["C", 0.1667, 0.1667, 0.242], ["C", 0.3333, 0.5, 0.242], ["C", 0.5, 0.8333, 0.242], ["C", 0.5, 0.3333, 0.242], ["C", 0.6667, 0.6667, 0.242], ["C", 0.8333, 0.0, 0.242], ["C", 0.6667, 0.1667, 0.242], ["C", 0.8333, 0.5, 0.242], ["C", 0.0, 0.8333, 0.242], ["C", 0.0, 0.3333, 0.242], ["H", 0.1667, 0.6667, 0.2662], ["H", 0.3333, 0.0, 0.2662], ["H", 0.1667, 0.1667, 0.2662], ["H", 0.3333, 0.5, 0.2662], ["H", 0.5, 0.8333, 0.2662], ["H", 0.5, 0.3333, 0.2662], ["H", 0.6667, 0.6667, 0.2662], ["H", 0.8333, 0.0, 0.2662], ["H", 0.6667, 0.1667, 0.2662], ["H", 0.8333, 0.5, 0.2662], ["H", 0.0, 0.8333, 0.2662], ["H", 0.0, 0.3333, 0.2662], ["N", 0.7123, 0.7621, 0.8053], ["O", 0.111, 0.3007, 0.6561], ["Be", 0.7777, 0.4949, 0.6735], ["O", 0.0496, 0.7333, 0.8696], ["Be", 0.4177, 0.7804, 0.767], ["Be", 0.3539, 0.9006, 0.944], ["Ta", 0.1451, 0.3818, 0.8702], ["O", 0.8116, 0.1508, 0.9628], ["N", 0.7747, 0.0404, 0.8151], ["O", 0.705, 0.2045, 0.7091], ["Be", 0.9824, 0.3356, 0.6681], ["Be", 0.8261, 0.9383, 0.7964], ["N", 0.1743, 0.5979, 0.7068], ["Be", 0.857, 0.3661, 0.771], ["Be", 0.3072, 0.1246, 0.8304], ["O", 0.3312, 0.7716, 0.8544], ["Be", 0.6957, 0.4635, 0.7734], ["Ta", 0.8067, 0.3505, 0.8982], ["O", 0.9147, 0.2795, 0.7536], ["Be", 0.1722, 0.6728, 0.8734], ["N", 0.5202, 0.0394, 0.8632], ["Ta", 0.3575, 0.6118, 0.6985], ["Be", 0.8426, 0.1972, 0.7224], ["N", 0.9836, 0.2172, 0.8498], ["Ta", 0.1576, 0.1464, 0.7794], ["Ta", 0.8363, 0.0232, 0.8597], ["N", 0.4642, 0.2552, 0.8358], ["N", 0.8126, 0.5348, 0.9094], ["O", 0.8413, 0.6756, 0.964], ["Be", 0.7112, 0.6177, 0.7217], ["Be", 0.6259, 0.8801, 0.8193], ["O", 0.1743, 0.3537, 0.9618], ["Ta", 0.0974, 0.4598, 0.74], ["N", 0.1667, 0.8105, 0.6591], ["O", 0.4644, 0.763, 0.8016], ["Ta", 0.3526, 0.3541, 0.932], ["O", 0.3312, 0.6075, 0.7531], ["Be", 0.6586, 0.5127, 0.8931], ["Be", 0.8741, 0.8264, 0.9489], ["O", 0.3095, 0.6563, 0.9629], ["Ta", 0.934, 0.9616, 0.7265], ["O", 0.5138, 0.2775, 0.7181], ["Be", 0.3689, 0.9325, 0.8507], ["N", 0.6654, 0.3378, 0.6599], ["Be", 0.1604, 0.6484, 0.6711], ["O", 0.2599, 0.9646, 0.8362], ["O", 0.3338, 0.9908, 0.9169], ["O", 0.1902, 0.3409, 0.7682], ["O", 0.0903, 0.1183, 0.7084], ["O", 0.8339, 0.6499, 0.6571], ["N", 0.3181, 0.4216, 0.8472], ["N", 0.7082, 0.85, 0.9583], ["O", 0.3169, 0.1739, 0.9619], ["O", 0.6491, 0.8349, 0.6558], ["O", 0.2034, 0.1644, 0.9116], ["Be", 0.512, 0.8807, 0.8729], ["Be", 0.8968, 0.7882, 0.6785], ["Be", 0.8771, 0.2149, 0.8208], ["O", 0.8965, 0.3727, 0.8084], ["Ta", 0.4478, 0.0957, 0.7435], ["O", 0.3169, 0.1675, 0.6606], ["Be", 0.6059, 0.9421, 0.728], ["O", 0.5117, 0.8948, 0.9096], ["Be", 0.1247, 0.271, 0.6919], ["N", 0.2876, 0.3927, 0.7027], ["O", 0.1776, 0.6604, 0.9091], ["N", 0.7415, 0.3347, 0.8584], ["O", 0.9931, 0.3634, 0.9076], ["N", 0.0173, 0.8366, 0.7112], ["O", 0.4655, 0.5065, 0.7911], ["Be", 0.5713, 0.2006, 0.8523], ["O", 0.6915, 0.3794, 0.9632], ["O", 0.8064, 0.028, 0.9026], ["Be", 0.6818, 0.1959, 0.6728], ["O", 0.551, 0.5452, 0.7132], ["O", 0.2039, 0.8639, 0.963], ["N", 0.9629, 0.9934, 0.7694], ["O", 0.9993, 0.3109, 0.7038], ["O", 0.4951, 0.4937, 0.6552], ["Be", 0.8978, 0.6021, 0.7365], ["Ta", 0.447, 0.3734, 0.6903], ["Be", 0.713, 0.7466, 0.8459], ["N", 0.8969, 0.8854, 0.8532], ["Be", 0.338, 0.482, 0.7708], ["O", 0.7726, 0.6184, 0.756], ["N", 0.1008, 0.5151, 0.8555], ["O", 0.6537, 0.1805, 0.9146], ["Ta", 0.1726, 0.9573, 0.6841], ["N", 0.9905, 0.5144, 0.9608], ["O", 0.6233, 0.8404, 0.855], ["Be", 0.9535, 0.6965, 0.8999], ["O", 0.0115, 0.9803, 0.9636], ["N", 0.9921, 0.5493, 0.7564], ["Ta", 0.1705, 0.9999, 0.9331], ["Ta", 0.6838, 0.9916, 0.9367], ["O", 0.173, 0.6306, 0.8027], ["N", 0.4938, 0.9479, 0.7539], ["Be", 0.3152, 0.7037, 0.8222], ["N", 0.5239, 0.8078, 0.7049], ["Be", 0.5013, 0.8532, 0.6692], ["Be", 0.7816, 0.4114, 0.8259], ["Ta", 0.049, 0.8531, 0.8377], ["O", 0.5306, 0.0081, 0.6573], ["O", 0.5055, 0.4019, 0.9065], ["O", 0.1552, 0.1061, 0.8202], ["Ta", 0.1428, 0.5202, 0.9378], ["O", 0.3288, 0.9982, 0.7104], ["O", 0.789, 0.5116, 0.7091], ["O", 0.4725, 0.4813, 0.9631], ["O", 0.8288, 0.2019, 0.6562], ["Be", 0.6888, 0.3361, 0.7221], ["N", 0.3409, 0.6795, 0.6584], ["O", 0.718, 0.4953, 0.8074], ["Ta", 0.4931, 0.4434, 0.8341], ["O", 0.9875, 0.8396, 0.9183], ["N", 0.3035, 0.1076, 0.7669], ["O", 0.6455, 0.5866, 0.8619], ["Be", 0.0554, 0.4986, 0.8215], ["O", 0.6938, 0.3304, 0.7596], ["O", 0.7746, 0.7786, 0.7031], ["N", 0.9824, 0.7386, 0.8034], ["O", 0.269, 0.4489, 0.9095], ["O", 0.9926, 0.9494, 0.6582], ["O", 0.0189, 0.4981, 0.6559], ["Be", 0.5046, 0.0466, 0.9], ["Be", 0.8201, 0.5223, 0.949], ["Be", 0.5495, 0.6729, 0.7955], ["O", 0.7833, 0.0178, 0.7235], ["Be", 0.8041, 0.6758, 0.7947], ["O", 0.5015, 0.981, 0.9626], ["Be", 0.6602, 0.8087, 0.6892], ["Be", 0.0604, 0.6607, 0.7857]]}, "definitions": "The barrier for holes is the channel's valence edge less the insulator's, and that for electrons is the insulator's conduction edge less the channel's. By our own rule, the glass's valence edge passes over one filled level for every 20 anions, which in oxides usually puts it 0.2 to 0.7 eV under the highest, and with nitrogen can put it further. Its conduction edge passes over up to as many empty levels that are spread over fewer than ten atoms.", "run_times": ["r²SCAN and HSE06 on the channel's crystal (8 atoms): 8 s on 16 vCPUs (Intel Xeon).", "melt, quench and vibrations of the glass with PET-MAD, 6 runs (129 atoms): 2,980 to 4,821 s each on 4 vCPUs (AMD EPYC).", "r²SCAN relaxation of the glass in the DFT code, 6 runs (129 atoms): 177 to 605 s each on 16 vCPUs (AMD EPYC, Intel Xeon).", "levels of the glass in the DFT code, once with HSE06 and twice with dielectric-dependent PBE0, 6 runs (129 atoms): 220 to 922 s each on 16 vCPUs (AMD EPYC, Intel Xeon).", "melt and quench of the insulator on the channel with PET-MAD, 10 runs (300 atoms): 934 to 1,247 s each on 16 vCPUs (AMD EPYC, Intel Xeon).", "r²SCAN relaxation of the stack in the DFT code, 10 runs (396 atoms): 188 to 365 s each on 16 vCPUs (AMD EPYC, Intel Xeon)."]}